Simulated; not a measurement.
{"formula": "RbAgHfSeS2", "space_group": "P2_1/m", "property": "electric field gradients and quadrupole couplings", "method": {"name": "r²SCAN+rVV10", "program": "dft", "known_error": "In our tests on 74 crystals, 83 quadrupole couplings of various elements lay typically 10% from the measured ones, and within 25% four times in five, though small ones can be far off."}, "notes": ["The gradients are for atoms at rest. Vzz is the tensor's principal value of largest size. A coupling is the size of eQVzz/h, for the isotope's tabulated quadrupole moment Q (Stone, IAEA, INDC(NDS)-0833, 2021). A site's number counts its element's sites in the structure's order.", "Spin–orbit coupling is left out, which can move the gradients at and beside Hf. In our tests it moved some heavy elements' by next to nothing, and Bi's in Bi₂Se₃ by over half.", "The remaining notes are on the crystal's structure and ground state.", "r²SCAN+rVV10 puts Cu's and Ag's filled d levels too high, so such a compound's gap is typically 0.6 to 1.1 eV too narrow, and can close."], "caution": "Some of these results are doubtful; see the notes after them.", "structure": {"cell": {"a": 8.329, "b": 3.878, "c": 9.743, "beta": 110.93}, "sites": [["Rb", "2e", 0.2356, 0.25, 0.2095], ["Ag", "2e", 0.4302, 0.25, 0.8934], ["Hf", "2e", 0.8161, 0.25, 0.3462], ["Se", "2e", 0.3938, 0.25, 0.6192], ["S", "2e", 0.7618, 0.25, 0.0768], ["S", "2e", 0.9691, 0.25, 0.6309]], "relaxed_in": "r²SCAN+rVV10", "starting_structure": "a calculated one from the Open Quantum Materials Database"}, "values": {"sites": {"Rb": {"Vzz_1e21_V_per_m2": -3.02, "asymmetry": 0.85, "Vzz_axis": "at 36° to its shortest bond (to S)", "isotope": "87Rb", "quadrupole_coupling_size_MHz": 9.73, "highest_NQR_line_MHz": 5.43}, "Ag": {"Vzz_1e21_V_per_m2": -1.66, "asymmetry": 0.86}, "Hf": {"Vzz_1e21_V_per_m2": -13.0, "asymmetry": 0.5, "isotope": "177Hf", "quadrupole_coupling_size_MHz": 1056, "highest_NQR_line_MHz": 220}, "Se": {"Vzz_1e21_V_per_m2": 10.5, "asymmetry": 0.67}, "S1": {"Vzz_1e21_V_per_m2": 6.46, "asymmetry": 0.34, "isotope": "33S", "quadrupole_coupling_size_MHz": 10.8, "highest_NQR_line_MHz": 5.53}, "S2": {"Vzz_1e21_V_per_m2": -2.1, "asymmetry": 0.67, "isotope": "33S", "quadrupole_coupling_size_MHz": 3.52, "highest_NQR_line_MHz": 1.89}}}, "ground_state": {"method": "r²SCAN+rVV10", "program": "dft", "energy_above_hull_meV_per_atom": 0, "magnetic_order": "none"}, "notes_on_the_results": {"notes": ["Where the asymmetry is near 1, Vzz's sign and axis say little."]}, "run_times": {"this_property": ["r²SCAN+rVV10 single point with electric field gradients (12 atoms, 140 k-points): 14 s on 16 vCPUs (Intel Xeon)."]}}